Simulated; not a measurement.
{"formula": "C10H7NO2", "space_group": "P-1", "property": "refractive index and optical absorption", "method": {"name": "r²SCAN+rVV10 by independent particles, moved to HSE06's gap, without excitons, local fields, phonons or spin–orbit coupling", "program": "dft", "known_error": "In our tests on three crystals of molecules or rare-gas atoms the refractive index was 6 to 9% too high, partly because their relaxed cells are denser than the measured ones."}, "notes": ["Local fields, which are strong in a molecule or a molecular ion, would lower the index most along its bonds, and can halve the birefringence, though they hardly changed a carbonate's.", "The onsets rest on HSE06's gap, which is too narrow in such crystals, and leave out excitons, which lower a real edge and so take back much of that error, or reverse it. In our two tests, that gap lay 0.3 and 0.4 eV above the measured edge of absorption.", "Coordinates of k are in the reciprocal axes of the conventional cell."], "caution": "The crystal's structure or ground state is in some doubt; see the notes after the results.", "values": {"refractive_index_at_long_wavelengths": 2.06, "electronic_permittivity": 4.25, "refractive_index_at_589_nm": 2.44, "refractive_index_at_589_nm_by_polarisation": {"at 27° from b": 1.58, "at 34° from a": 1.97, "at 14° from c": 3.39}, "birefringence_at_long_wavelengths": 1.079, "birefringence_at_589_nm": 1.809, "abbe_number": null, "onset_of_direct_absorption_at_1_per_μm_eV": 2.57, "onset_above_band_gap_eV": 0.2, "onset_of_direct_absorption_at_10_per_μm_eV": 2.61, "direct_absorption_at_589_nm_per_μm": 0, "efficiency_of_an_ideal_solar_cell_0.5_μm_thick_by_direct_absorption_percent": 9.7}, "structure": {"cell": {"a": 5.388, "b": 7.044, "c": 10.239, "alpha": 85.42, "beta": 83.71, "gamma": 81.76}, "sites": [["C", "2i", 0.0163, 0.3319, 0.1427], ["C", "2i", 0.0418, 0.2706, 0.3781], ["C", "2i", 0.0813, 0.8244, 0.1912], ["C", "2i", 0.1342, 0.1642, 0.6119], ["C", "2i", 0.1499, 0.2551, 0.2471], ["C", "2i", 0.1775, 0.0788, 0.8145], ["C", "2i", 0.1928, 0.1833, 0.48], ["C", "2i", 0.2043, 0.632, 0.5994], ["C", "2i", 0.2268, 0.5719, 0.8334], ["C", "2i", 0.3348, 0.553, 0.7044], ["H", "2i", 0.1003, 0.3153, 0.0426], ["H", "2i", 0.2562, 0.0159, 0.9035], ["H", "2i", 0.2916, 0.619, 0.4997], ["H", "2i", 0.3389, 0.179, 0.2297], ["H", "2i", 0.3345, 0.5136, 0.9143], ["H", "2i", 0.3821, 0.1187, 0.4471], ["H", "2i", 0.5232, 0.4762, 0.6873], ["O", "2i", 0.0961, 0.7712, 0.3241], ["O", "2i", 0.2572, 0.791, 0.1091], ["N", "2i", 0.2985, 0.0736, 0.6979]], "relaxed_in": "r²SCAN+rVV10", "starting_structure": "a measured one from the Crystallography Open Database"}, "ground_state": {"method": "r²SCAN+rVV10", "program": "dft", "energy_above_hull_meV_per_atom": 269, "magnetic_order": "none"}, "notes_on_the_results": {"notes": ["Every transition is moved up by 0.60 eV, which makes the least direct gap 2.57 eV, as in HSE06. The band gap in HSE06 is 2.37 eV, and without phonons nothing is absorbed between the two.", "The transition across r²SCAN+rVV10's least direct gap, at a point near k = (−0.1, 0.17, 0.01), is weak: its Kane energy 2|p|²/m is 0.20 eV, as a mean over polarisations. The first transition at that point whose mean Kane energy is 1 eV or more lies 0.35 eV higher. But absorption is strong just above that gap, so the transition across the least direct gap doesn't describe the edge.", "Some polarisation reaches 1 per μm at 2.57 eV, and at 3.60 eV all of them do, a spread of 1.03 eV. The first polarisation lies at 40° from c and the last at 27° from a, 55° apart.", "Up to 10 eV, the mean ε₂, smoothed by 0.1 eV, has 6 peaks, of which the lowest in energy and the most prominent are 16 at 2.9 eV, 1.3 at 3.8 eV, 2.4 at 5.0 eV and 3.5 at 6.1 eV.", "The mean index rises by 0.9857 from 656 to 486 nm, for an Abbe number of 1.5, which doesn't count, since the crystal absorbs at or near those wavelengths.", "Sunlight (AM1.5G) offers 7.9 mA/cm² above the band gap of 2.37 eV, of which a film 500 nm thick on a mirror, with no reflection at its front, absorbs 5.1 by direct transitions. With only the radiative loss of a perfect absorber with that gap, a film's efficiency would be 9.7%.", "The remaining notes are on the crystal's structure and ground state.", "Its volume ends 7% smaller than in the measured structure from which it began. The calculation leaves out thermal and zero-point expansion.", "In our tests on crystals of molecules, so narrow a gap in r²SCAN+rVV10 was typically 25 to 40% narrower than HSE06's, which may itself be too narrow."]}, "run_times": {"this_property": ["HSE06 single point with band energies (40 atoms, 30 k-points, bands at 7 k-points): 39 s on 16 vCPUs (Intel Xeon).", "r²SCAN+rVV10 single point with independent-particle optics (40 atoms, 48 k-points, 12-point k-mesh for the optics, 159 bands, k·p interpolation between the k-points): 17 s on 16 vCPUs (Intel Xeon).", "r²SCAN+rVV10 single point with independent-particle optics (40 atoms, 48 k-points, 1 k-point for the optics, 52 empty bands): 23 s on 16 vCPUs (Intel Xeon).", "Together these used 21 vCPU-minutes."]}}